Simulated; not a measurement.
{"formula": "Ni3ZnC", "space_group": "Pm-3m", "property": "relaxed structure and formation energy", "method": {"name": "r²SCAN", "program": "dft", "known_error": "On alloys and other crystals with few anions or none in our tests, it missed measured formation enthalpies by 0.05 eV per atom and volumes by 1.5% on average. Its competing phases and elements may have used one too. Put on one zero, their energies agreed within 0.13 meV per atom in nine of ten, but about one magnetic run in fifty ended in another state."}, "notes": ["A learned potential took the relaxation's first steps, and DFT finished it. No distortion of lower symmetry was looked for, except any that an order of spins or orbitals brings, so the crystal may be unstable against one.", "The hull is built from a list of measured and predicted phases of these elements, in the same method. Most of those were relaxed by a learned potential and then loosely by DFT, which in a few left the potential's cell as it was.", "In our tests the cohesive energies of 22 transition metals missed by 0.4 eV per atom on average, and a compound carries its elements' errors in proportion.", "The states at the Fermi level are averaged over about 0.1 eV.", "Our list of phases has no other structure of this formula, so none was compared."], "structure": {"cell": {"a": 3.732}, "sites": [["Ni", "3c", 0, 0.5, 0.5], ["Zn", "1a", 0, 0, 0], ["C", "1b", 0.5, 0.5, 0.5]], "relaxed_in": "r²SCAN", "before_relaxation": {"source": "a calculated one from the Materials Project", "space_group": "Pm-3m", "cell": {"a": 3.766}, "sites": [["Ni", "3c", 0, 0.5, 0.5], ["Zn", "1a", 0, 0, 0], ["C", "1b", 0.5, 0.5, 0.5]]}}, "values": {"formation_energy_eV_per_atom": -0.046, "energy_above_hull_meV_per_atom": 108, "cohesive_energy_eV_per_atom": 4.65, "band_gap_eV": 0.0, "states_at_fermi_level_per_eV_per_atom": 0.89, "unenhanced_sommerfeld_coefficient_mJ_per_K2_per_mol_of_atoms": 2.11, "density_g_per_cm3": 8.1, "volume_Å3_per_atom": 10.4, "magnetic_order": "none", "dimensions_of_bonding": 3, "is_polar": false, "nearest_neighbours_Å": {"Ni–C": 1.87, "Ni–Zn": 2.64}, "neighbours": {"Ni": "2 C at 1.87 Å (180° apart), 8 Ni at 2.64 Å and 4 Zn at 2.64 Å", "Zn": "12 Ni at 2.64 Å [cuboctahedron]", "C": "6 Ni at 1.87 Å [CNi₆ octahedron]"}, "shortest_distances_of_other_pairs_Å": {"Zn–Zn": 3.73}, "lowest_mixture_of_other_formulas": [{"formula": "Ni6Zn2C", "space_group": "Fm-3m", "share_of_atoms": 0.9, "formation_energy_eV_per_atom": -0.172, "structure_is_by_analogy": true}, {"formula": "C", "share_of_atoms": 0.1}], "energy_above_that_mixture_meV_per_atom": 108}, "notes_on_the_results": {"notes": ["The formation energy is relative to ferromagnetic fcc Ni, hcp Zn and graphite.", "The relaxed crystal is itself among the listed phases, one from the Materials Project, and the Materials Project or the COD lists a sample in its space group.", "No lower state came from starting with parallel or opposed spins. The first, coarse run had moments, which died in the relaxation."]}, "run_times": {"relaxation_and_ground_state": ["r²SCAN single point, 12 runs: from 5 s (5 atoms, 686 k-points, spin-polarised, light settings) to 20 s (10 atoms, 432 k-points, spin-polarised, light settings) on 4 vCPUs (AMD EPYC), summing to 1.9 min.", "r²SCAN relaxation, 2 runs (5 atoms, 686 k-points, spin-polarised, 5 steps): 9 to 11 s each on 4 vCPUs (AMD EPYC).", "r²SCAN single point with band energies (5 atoms, 864 k-points, bands at 146 k-points): 7 s on 4 vCPUs (AMD EPYC).", "Together these used 9.3 vCPU-minutes."]}}